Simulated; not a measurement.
{"formula": "Cs2NaYbCl6", "space_group": "Fm-3m", "property": "a calculation that gave no result", "of": {"calculation": "the dielectric response"}, "method": {"name": "the dielectric response, for the crystal as relaxed in r²SCAN+rVV10", "program": "dft"}, "notes": ["Perturbation theory here doesn't take r²SCAN+rVV10 with spin. So this calculation moves atoms for the vibrations and the Born charges, and takes the electronic permittivity from HSE06, or failing that from PBEsol. It also repeats the whole in PBEsol, for comparison.", "The remaining notes are on the crystal's structure and ground state.", "r²SCAN binds trivalent Yb too weakly, by about 0.6 eV for each Yb atom beyond its usual error, and divalent YbCl₂ by 0.4, in our tests against measurement. It also puts Yb's filled 4f levels too high, which narrows the gap of a compound of divalent Yb or closes it.", "Beside the open 4f shell of trivalent Ce, Eu or Yb, the gap in r²SCAN+rVV10 usually opens at the 4f levels, and was 4 to 8 times too narrow in our tests on five oxides.", "With spin–orbit coupling a gap in r²SCAN+rVV10 is usually too narrow, so it needn't be nearer the real one than the gap without.", "r²SCAN+rVV10 can choose the wrong magnetic order, or give one to a crystal that really has none."], "caution": "The crystal's structure or ground state is in some doubt; see the notes after the results.", "structure": {"cell": {"a": 10.569}, "sites": [["Cs", "8c", 0.25, 0.25, 0.25], ["Na", "4a", 0, 0, 0], ["Yb", "4b", 0.5, 0.5, 0.5], ["Cl", "24e", 0.2559, 0, 0]], "relaxed_in": "r²SCAN+rVV10", "starting_structure": "a calculated one from the Materials Project"}, "ground_state": {"method": "r²SCAN+rVV10", "program": "dft", "energy_above_hull_meV_per_atom": 0, "magnetic_order": "antiferromagnetic", "kind_of_order_is_decided_in_this_method": false}, "notes_on_the_results": {"notes": ["This run in r²SCAN+rVV10, on its own k-mesh, didn't regain the gap that the ground state's run has.", "The remaining notes are on the crystal's structure and ground state.", "The magnetic order is undecided, since the lowest states are too close to rank with confidence. The spins lie 7.5 Å or more apart and hardly couple, so they would be paramagnetic at all but the lowest temperatures.", "A distortion to a lower symmetry strains the crystal by up to 0.5%, which is averaged out in the structure that is given."]}, "run_times": {"this_calculation": ["r²SCAN+rVV10 finite-difference Γ-point phonons with their ground state, stopped by an error (20 atoms, 64 k-points, spin-polarised): 3.6 min on 16 vCPUs (AMD EPYC)."]}}